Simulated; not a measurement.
{"formula": "MnV(PO4)2(OH)2", "space_group": "P-1", "property": "refractive index and optical absorption", "method": {"name": "r²SCAN+U by independent particles, moved to HSE06's gap, without excitons, local fields, phonons or spin–orbit coupling", "program": "dft", "known_error": "We have no test on magnets, and in our tests on 54 other crystals with direct gaps over 1.2 eV, it missed the refractive index measured below the gap by 3% on average."}, "notes": ["The onsets share the error of HSE06's gap. In our tests on 44 magnetic insulators of 3d metals, HSE06 missed the measured gap, mostly an edge of absorption, by 0.7 eV on average, and was usually too wide.", "Coordinates of k are in the reciprocal axes of the conventional cell.", "The remaining notes are on the crystal's structure and ground state.", "In our tests on oxides, the gap in r²SCAN with a U missed measured ones by 0.5 eV on average, and was about as often too wide as too narrow.", "r²SCAN+U can choose the wrong magnetic order, or give one to a crystal that really has none."], "caution": "Some of these results are doubtful; see the notes after them.", "values": {"refractive_index_at_long_wavelengths": 2.01, "electronic_permittivity": 4.06, "refractive_index_at_589_nm": 2.11, "refractive_index_at_589_nm_by_polarisation": {"at 40° from b": 2.03, "at 26° from a": 2.11, "at 53° from b": 2.19}, "birefringence_at_long_wavelengths": 0.125, "birefringence_at_589_nm": 0.162, "abbe_number": 12, "onset_of_direct_absorption_at_1_per_μm_eV": 3.01, "onset_above_band_gap_eV": 0.25, "onset_of_direct_absorption_at_10_per_μm_eV": 3.63, "direct_absorption_at_589_nm_per_μm": 0, "efficiency_of_an_ideal_solar_cell_0.5_μm_thick_by_direct_absorption_percent": 4.5}, "structure": {"cell": {"a": 5.112, "b": 5.168, "c": 7.116, "alpha": 106.02, "beta": 107.83, "gamma": 100.69}, "sites": [["Mn", "1a", 0, 0, 0], ["V", "1b", 0, 0, 0.5], ["H", "2i", 0.3291, 0.9599, 0.3066], ["P", "2i", 0.3259, 0.6724, 0.7696], ["O", "2i", 0.1082, 0.6863, 0.8766], ["O", "2i", 0.1231, 0.9435, 0.2635], ["O", "2i", 0.2538, 0.3642, 0.6259], ["O", "2i", 0.3093, 0.8602, 0.6334], ["O", "2i", 0.3671, 0.2386, 0.0673]], "relaxed_in": "r²SCAN+U (U = 1.7 eV on Mn and 1 eV on V)", "starting_structure": "a calculated one from the Materials Project"}, "ground_state": {"method": "r²SCAN+U", "program": "dft", "energy_above_hull_meV_per_atom": 46, "magnetic_order": "ferromagnetic"}, "notes_on_the_results": {"notes": ["Every transition is moved up by 1.53 eV, which makes the least direct gap 2.87 eV, as in HSE06. The band gap in HSE06 is 2.75 eV, and without phonons nothing is absorbed between the two.", "The transition across r²SCAN+U's least direct gap, at a point near k = (−0.53, 0.31, 0.46), is weak: its Kane energy 2|p|²/m is 0.03 eV, as a mean over polarisations. No transition at that point up to 3.0 eV higher has a mean Kane energy of 1 eV.", "Some polarisation reaches 1 per μm at 2.91 eV, and at 3.17 eV all of them do, a spread of 0.26 eV. The first polarisation lies at 29° from b and the last at 39° from a, 88° apart.", "Up to 10 eV, the mean ε₂, smoothed by 0.1 eV, has a peak of 4.1 at 5.4 eV.", "Sunlight (AM1.5G) offers 3.5 mA/cm² above the band gap of 2.75 eV, of which a film 500 nm thick on a mirror, with no reflection at its front, absorbs 2.0 by direct transitions. With only the radiative loss of a perfect absorber with that gap, a film's efficiency would be 4.5%. That is as uncertain as the absorption near the edge.", "The shift exceeds the gap that it corrects, so the strength of the absorption near the edge is uncertain. Where that absorption is strong, the index is uncertain too, even at long wavelengths. In a magnet one shift for all transitions is crude, and those within an ion's own shell, which colour many such crystals, are missing."]}, "run_times": {"this_property": ["HSE06 single point with band energies (16 atoms, 48 k-points, bands at 5 k-points, spin-polarised): 54 s on 16 vCPUs (Intel Xeon).", "r²SCAN+U single point with independent-particle optics (16 atoms, 288 k-points, 72-point k-mesh for the optics, 102 bands, k·p interpolation between the k-points, spin-polarised): 50 s on 16 vCPUs (Intel Xeon).", "r²SCAN+U single point with independent-particle optics (16 atoms, 288 k-points, 1 k-point for the optics, 30 empty bands, spin-polarised): 83 s on 16 vCPUs (Intel Xeon).", "Together these used 50 vCPU-minutes."]}}